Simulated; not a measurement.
{"step": "(CH3)3CN* → CH3C(CH2)(CH3)N* + H*", "face": "Al₃Ta(110)", "about": "Part of a network of reactions for the thermal atomic layer deposition of Al3Ta on itself. The slab was cut from the crystal at rev-vdW-DF2's lattice (a = 3.846, c = 8.550 Å), and is 8.1 Å thick, with its lowest 57% of atoms held and Al outermost. In rev-vdW-DF2 it had the lowest surface energy of 23 endings of 9 low-index faces that aren't polar, each in its smallest cell, at chemical potentials midway between those of the film's equilibria with its two neighbouring solids. In rev-vdW-DF2's tests of this slab with Cl, CO and an adatom, a finer k-mesh than the energies' moved an energy of adsorption by up to 0.01 eV (0.7%), a wider cell (where the site was the same) by 0.01 eV (0.6%), and more held layers by 0.04 eV (2.3%), where the percentages are of those energies' mean size.", "method": "Plane-wave PAW DFT in our DFT code. rev-vdW-DF2 made the structures and vibrations, from starts that learned potentials proposed, and r²SCAN+rVV10, optB88-vdW and RPBE are single points on those structures. optB88-vdW is close kin to rev-vdW-DF2, so their agreement shows little, and RPBE has no dispersion, so it binds large fragments too weakly. A star marks what is adsorbed. Each fragment is alone in its cell on a clean face, where a film that grows is crowded and rough. Energies are electronic, with no zero-point energy unless they say so. The slab is Al66Ta18, with its lowest 48 atoms held, in a cell of 1.40 nm² by 25 Å, with a dipole correction. Its k-mesh is 2×2 shifted for structures and 3×3 for energies, which are extrapolated from a Gaussian smearing of 0.2 eV. Each energy had a search for lower electronic states. rev-vdW-DF2's also tested for a magnet, and the other methods have spin only where it found one. Wavenumbers are with the slab held still, so by the reduced mass the stretch of a bond to one of its atoms is too low, by up to about half where that atom is much the lighter. Reactants and products are each at their lowest found, and apart, from runs that aren't among those timed here. Atoms count as bonded within 1.22 times the sum of their covalent radii plus 0.1 Å, and hollows of different stacking aren't told apart.", "search": "The learned potential PET-MAD began 18 scans and 40 guesses with the bonds half made, and refined the lowest, which it also tried at 24 other places. Another learned potential climbed from 32 copies of the lowest tops. DFT tried 3 of the lowest paths, and a lower one may exist. Moves between sites and conformers are taken to be faster than the step. One calculator jumped between all these structures, which is the likely cause of any warning on its trajectory's energy.", "known_errors": ["Against 15 barriers of small molecules on Ru, Rh, Ir and NiAl, derived from measurements (three are those of functionals that match molecular beams, one of them RPBE), the mean absolute error was 0.41 eV (46% of the mean size) in rev-vdW-DF2, 0.50 (55%) in r²SCAN+rVV10, 0.35 (39%) in optB88-vdW and 0.16 (18%) in RPBE. On average rev-vdW-DF2 put the 7 from the gas 0.56 eV (77%) too low, the 5 splittings on the surface 0.29 eV (31%) too low and the 3 recombinations 0.28 eV (22%) too high. In rev-vdW-DF2, 29 differences between them of over 0.2 eV (0.87 on average) were 58% off, and 86% had the right sign. So rev-vdW-DF2 missed our pass mark (0.2 eV and 25%, with differences under 50% off and 85% right in sign). RPBE met it. Trends between faces are barely tested. No measured case had a halogen, a precursor or a large ligand, or was on Mo or a silicide.", "A random 162 steps were searched again on PET-MAD alone, about three times as hard and from another seed. In rev-vdW-DF2 its top was over 0.1 eV lower (about 14% of a typical barrier) in 24, and that much higher in 11. Only 10 of the lower ones were converged saddles that lead to the products, and those were at most 0.5 eV lower.", "As a test of the program alone, VASP made r²SCAN+rVV10 single points on the same structures for 1099 steps of smaller fragments without spin. Its barriers differed from our DFT code's by a mean 0.004 eV (0.6% of their mean size), and by at most 0.03."], "outcome": "The top is a saddle that was converged on DFT's forces, with a negative curvature along its mode. DFT relaxations from its two sides gave the structures before and after it. Those could stop at 0.05 eV/Å, so either may be a shelf and no true minimum.", "top_above_the_reactants_eV": {"rev-vdW-DF2": 1.87, "r²SCAN+rVV10": 1.98, "optB88-vdW": 1.96, "RPBE": 2.02, "range": "0.15 eV, 8% of their mean size (0.11 eV without RPBE)"}, "reaction_energy_eV": {"rev-vdW-DF2": 0.88, "r²SCAN+rVV10": 1.02, "optB88-vdW": 0.87, "RPBE": 0.98, "range": "0.15 eV, 16% of their mean size (0.15 eV without RPBE)", "signs": "agree"}, "rates": {"about": "By transition-state theory, at kT/h over the highest in free energy of the top and the two sides, with no tunnelling, diffusion or count of equivalent paths. Where two fragments meet, a constant is per site, and is to be multiplied by both coverages. The adsorbate's atoms vibrate harmonically on a rigid slab, with imaginary modes and those under 50 cm⁻¹ raised to that, which understates the entropy of what is loosely bound.", "°C": [200, 300, 400], "forward": {"rev-vdW-DF2_zero_point_change_to_the_top_eV": -0.18, "rev-vdW-DF2_prefactor_over_the_top_at_300_°C_per_s": "1.8e+12", "log10_rate_constant_per_s": {"rev-vdW-DF2": [-5.8, -2.6, -0.4], "r²SCAN+rVV10": [-6.9, -3.5, -1.1], "optB88-vdW": [-6.7, -3.4, -1.0], "RPBE": [-7.4, -3.9, -1.5], "range": [1.6, 1.3, 1.1], "range_without_RPBE": [1.1, 0.9, 0.7]}}, "backward": {"rev-vdW-DF2_zero_point_change_to_the_top_eV": -0.01, "rev-vdW-DF2_prefactor_over_the_top_at_300_°C_per_s": "1.2e+13", "log10_rate_constant_per_s": {"rev-vdW-DF2": [2.6, 4.5, 5.8], "r²SCAN+rVV10": [2.9, 4.7, 6.0], "optB88-vdW": [1.5, 3.6, 5.0], "RPBE": [2.0, 4.0, 5.4], "range": [1.4, 1.1, 1.0], "range_without_RPBE": [1.4, 1.1, 1.0]}}}, "in_rev-vdW-DF2": {"apart": {"(CH3)3CN*": "N to 2 Al and 1 Ta", "CH3C(CH2)(CH3)N*": "C to 1 Al; N to 2 Al and 1 Ta", "H*": "H to 2 Al"}, "along_the_path": {"before": {"eV_against_the_top_on_the_structures_mesh": -1.87, "parting_C6–H8_Å": 1.1, "bonded": "N to 2 Al and 1 Ta"}, "top": {"eV_against_the_top_on_the_structures_mesh": 0.0, "parting_C6–H8_Å": 1.55, "bonded": "C to 1 Al; H to 1 Al and 1 Ta; N to 2 Al and 1 Ta"}, "after": {"eV_against_the_top_on_the_structures_mesh": -0.96, "parting_C6–H8_Å": 2.47, "bonded": "C to 1 Al; H to 2 Al and 1 Ta; N to 2 Al and 1 Ta"}}, "at_the_top": {"bonds_to_the_slab_Å": {"C6–Al(s)": [2.36], "H8–Al(s)": [1.72], "H8–Ta(s)": [2.2], "N14–Al(s)": [1.89, 1.89], "N14–Ta(s)": [2.38]}, "own_bonds_Å": {"C1–C5": 1.53, "C5–C6": 1.55, "C5–C10": 1.54, "C5–N14": 1.52}, "bader_charge_e": -2.4, "bader_charges_e": {"C1": 0.01, "C5": 0.33, "C6": -0.38, "C10": 0.02, "N14": -1.79}, "work_function_eV": {"clean": 4.01, "with_it": 3.74}, "d_band_centre_of_the_bonded_atoms_when_clean_eV": 0.47, "largest_move_of_a_slab_atom_Å": 0.22, "wavenumbers_cm-1": "1328i 99 113 139 190 205 256 289 335 373 405 478 506 557 633 757 767 850 885 914 975 986 1037 1104 1158 1206 1333 1354 1377 1406 1421 1432 1439 1578 2900 2911 2926 2963 2976 2981 3002 3008", "structure_Å": "C1 0.00 0.00 2.68; H2 -0.45 0.74 2.00; H3 -0.73 -0.82 2.81; H4 0.16 0.49 3.65; C5 1.32 -0.54 2.13; C6 2.37 0.59 1.98; H7 2.18 1.39 2.71; H8 2.37 0.45 0.44; H9 3.40 0.22 2.14; C10 1.84 -1.60 3.12; H11 2.00 -1.17 4.12; H12 2.81 -2.02 2.78; H13 1.12 -2.43 3.20; N14 1.09 -1.25 0.80; Al(s) 2.33 2.15 0.22; Ta(s) 1.04 -0.03 -1.24; Al(s) 2.50 -2.21 0.01; Al(s) -0.41 -2.14 0.08"}}, "run_times": ["a search for a fragment's poses with the learned potential PET-MAD (98 atoms): 1,260 s on 16 vCPUs (Intel Xeon).", "a search for a step's saddles with the learned potential PET-MAD (98 atoms): 606 s on 16 vCPUs (AMD EPYC).", "rev-vdW-DF2 search for a saddle and its ends in our DFT code, with the learned potential PET-MAD choosing the steps (98 atoms): 1,511 s on 16 vCPUs (Intel Xeon).", "rev-vdW-DF2 relaxation of a slab in our DFT code (84 atoms): 35 s on 16 vCPUs (AMD EPYC).", "rev-vdW-DF2 single point on a slab in our DFT code, with a search for lower electronic states, 3 runs (84 to 98 atoms): 18 to 240 s each on 16 vCPUs (AMD EPYC).", "r²SCAN+rVV10 single point on a slab in our DFT code, with a search for lower electronic states, 2 runs (84 to 98 atoms): 126 to 145 s each on 16 vCPUs (AMD EPYC).", "optB88-vdW single point on a slab in our DFT code, with a search for lower electronic states, 2 runs (84 to 98 atoms): 29 to 60 s each on 16 vCPUs (AMD EPYC).", "RPBE single point on a slab in our DFT code, with a search for lower electronic states, 2 runs (84 to 98 atoms): 28 to 73 s each on 16 vCPUs (AMD EPYC, Intel Xeon).", "searches for saddles and their ends with a learned potential, and not DFT (98 atoms): 6 s on one shared H100.", "rev-vdW-DF2 force constants of an adsorbate by finite differences in our DFT code, 3 runs (98 atoms): 613 to 1,401 s each on 16 vCPUs (AMD EPYC, Intel Xeon)."]}